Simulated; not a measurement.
{"formula": "CaMgCo2F8", "space_group": "Cmmm", "property": "quasiparticle band gap", "method": {"name": "G₀W₀ from r²SCAN, without phonons or spin–orbit coupling, but for the values that name the coupling", "program": "VASP 6.6.1", "known_error": "In our tests on 16 magnetic insulators of 3d metals, G₀W₀ from r²SCAN missed the measured gap, mostly an optical one, by 0.35 eV on average and by 1.1 at worst, and was usually too narrow."}, "notes": ["The d orbitals of Co are filled as in the ground state, but neither r²SCAN nor G₀W₀ has a U.", "Whether the gap is direct is judged in the zone of the magnetic cell, which is twice as large as the crystal's primitive cell and folds its bands.", "Excitations within a partly filled d shell can absorb light far below this gap.", "VASP gives the quasiparticle levels, in the ground state's magnetic order, and our own scripts extrapolate them in k-points and basis and interpolate them between k-points.", "The remaining notes are on the crystal's structure and ground state.", "r²SCAN+U can choose the wrong magnetic order, or give one to a crystal that really has none."], "caution": "Some of these results are doubtful; see the notes after them.", "structure": {"cell": {"a": 6.7, "b": 6.831, "c": 6.514}, "sites": [["Ca", "2a", 0, 0, 0], ["Mg", "2d", 0, 0, 0.5], ["Co", "4l", 0, 0.5, 0.2604], ["F", "4i", 0, 0.3216, 0], ["F", "4j", 0, 0.2992, 0.5], ["F", "8o", 0.2, 0, 0.2747]], "relaxed_in": "r²SCAN+U (U = 2.3 eV on Co)", "starting_structure": "a calculated one from the Alexandria database"}, "values": {"band_gap_eV": 6.63, "gap_type": "direct, or nearly so", "least_direct_gap_eV": 6.63, "numerical_error_eV": 0.18, "band_gap_with_spin_orbit_eV": 6.62, "band_gap_in_r²SCAN_eV": 1.93, "quasiparticle_weight_at_valence_top": 0.76, "quasiparticle_weight_at_conduction_bottom": 0.76}, "ground_state": {"method": "r²SCAN+U", "program": "our DFT code", "energy_above_hull_meV_per_atom": 39, "band_gap_eV": 3.99, "magnetic_order": "antiferromagnetic"}, "notes_on_the_results": {"notes": ["Other k-points, in another valley or along a flat band, lie so near an edge in energy that whether the gap is direct is too close to tell.", "By their charge within the atoms' spheres, the states at the top are 85% Co d, and those at the bottom 87% Co d. In these runs r²SCAN's own gap is 1.93 eV. The electrons' permittivity ε∞, in the RPA on r²SCAN's orbitals, is 2.2 on the finest mesh. The quasiparticles' weights Z are 0.76 at the top and 0.76 at the bottom.", "Convergence: meshes of 8 and 12 k-points, with the screening and the empty bands cut off at 100 eV, put the two edge states 6.94 eV apart. Extrapolating the mesh changes that by +0.01 eV, and extrapolating the basis by −0.31 eV. These steps are numerical, and only their sum is G₀W₀'s gap. The basis's effect was found on a coarse mesh, in the chemical cell with parallel spins, with cutoffs of up to 370 eV, and carried to these states by a fit on their orbitals. The gap's numerical error is about ±0.18 eV, mostly from the basis.", "With spin–orbit coupling and the spins along c, the gap is 6.62 eV. The shifts are those of like states in self-consistent r²SCAN+U, at the edges' k-points and others near them in energy. That run has a U of 4 eV, starts from the collinear filling of the d orbitals, and tries no other."]}, "run_times": {"this_property": ["Our DFT code, r²SCAN+U single point with band energies (24 atoms, 128 k-points, bands at 3 k-points, spin-polarised): 24 s on 16 vCPUs (Intel Xeon)."]}}